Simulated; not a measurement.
{"formula": "Pt7In", "space_group": "Fm-3m", "property": "plasma frequency and Fermi velocity", "method": {"name": "r²SCAN", "program": "The DFT code and BoltzTraP2 26.3.1", "known_error": "In our tests on 28 metals, its plasma frequencies missed the measured ones by 13% in the median and were mostly too high, most of all in the magnets Fe and FeSn, at 1.7 and 2.6 times the measured."}, "notes": ["BoltzTraP2 interpolated the bands from 2600 irreducible k-points. The sums over the Fermi surface are at 300 K, without spin–orbit coupling. The plasma frequency is Drude's, unscreened. All electrons are taken to have one mean free path λ, which isn't calculated. Correlations that make electrons heavier are left out."], "structure": {"cell": {"a": 7.953}, "sites": [["Pt", "4a", 0, 0, 0], ["Pt", "24d", 0, 0.25, 0.25], ["In", "4b", 0.5, 0.5, 0.5]], "relaxed_in": "r²SCAN", "starting_structure": "a calculated one from the Alexandria database"}, "values": {"plasma_frequency_eV": 5.78, "rms_fermi_velocity_1e5_m_per_s": 4.02, "resistivity_times_mean_free_path_1e-16_ohm_m2": 6.56}, "ground_state": {"method": "r²SCAN", "program": "dft", "energy_above_hull_meV_per_atom": 1, "magnetic_order": "none"}, "run_times": {"this_property": ["r²SCAN single point with band energies, 3 runs (8 atoms, 7×7×7 k-mesh): from 10 s (bands at 35 k-points) to 19 s (bands at 72 k-points) on 4 vCPUs, summing to 44 s.", "r²SCAN single point with band energies, 10 runs (8 atoms, 7×7×7 k-mesh): from 7 s (bands at 320 k-points) to 17 s (bands at 866 k-points) on 16 vCPUs (AMD EPYC), summing to 1.9 min.", "BoltzTraP2, band interpolation and Boltzmann transport, 6 runs (8 atoms, 13 bands): from 11 s (165 irreducible k-points) to 2.2 min (2,600 irreducible k-points) on 4 vCPUs (AMD EPYC), summing to 3.5 min.", "Together these used 47 vCPU-minutes."]}}